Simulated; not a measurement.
{"formula": "Rb2C2", "space_group": "Pnma", "property": "refractive index and optical absorption", "method": {"name": "r²SCAN by independent particles, moved to HSE06's gap, without excitons, local fields, phonons or spin–orbit coupling", "program": "dft", "known_error": "In our tests on 54 crystals with direct gaps over 1.2 eV, it missed the refractive index measured below the gap by 3% on average, while Abbe numbers were about a quarter too high, and absorption near the edge was often only half the measured."}, "notes": ["Local fields, which are strong in a molecule or a molecular ion, would lower the index most along its bonds, and can halve the birefringence.", "The remaining notes are on the crystal's structure and ground state.", "The gap in r²SCAN is typically 20 to 30% too narrow, by our tests."], "structure": {"cell": {"a": 9.345, "b": 4.759, "c": 9.757}, "sites": [["Rb", "4c", 0.0116, 0.25, 0.1713], ["Rb", "4c", 0.1623, 0.25, 0.5731], ["C", "4c", 0.2091, 0.25, 0.9086], ["C", "4c", 0.3312, 0.25, 0.8539]], "relaxed_in": "r²SCAN", "starting_structure": "a calculated one from the Materials Project"}, "values": {"refractive_index_at_long_wavelengths": 1.66, "electronic_permittivity": 2.76, "refractive_index_at_589_nm": 1.69, "refractive_index_at_589_nm_by_polarisation": {"along a": 1.78, "along b": 1.63, "along c": 1.67}, "birefringence_at_long_wavelengths": 0.133, "birefringence_at_589_nm": 0.15, "abbe_number": 29, "onset_of_direct_absorption_at_1_per_μm_eV": 4.98, "onset_above_band_gap_eV": 0.11, "onset_of_direct_absorption_at_10_per_μm_eV": 5.64, "direct_absorption_at_589_nm_per_μm": 0, "efficiency_of_an_ideal_solar_cell_0.5_μm_thick_by_direct_absorption_percent": 0.0}, "ground_state": {"method": "r²SCAN", "program": "dft", "energy_above_hull_meV_per_atom": 217, "magnetic_order": "none"}, "notes_on_the_results": {"notes": ["Every transition is moved up by 0.91 eV, which makes the least direct gap 4.93 eV, as in HSE06. The band gap in HSE06 is 4.87 eV, and without phonons nothing is absorbed between the two.", "The transition across r²SCAN's least direct gap, at Γ, is forbidden or nearly so: its Kane energy 2|p|²/m is under 0.01 eV. The first transition at that point whose mean Kane energy is 1 eV or more lies 0.94 eV higher.", "Some polarisation reaches 1 per μm at 4.95 eV, and at 5.10 eV all of them do, a spread of 0.15 eV. By axis, it is first reached at 4.95 eV along a, 5.10 eV along b and 5.03 eV along c.", "Up to 12 eV, the mean ε₂, smoothed by 0.1 eV, has peaks of 4.0 at 6.3 eV, 3.1 at 8.2 eV and 2.4 at 9.2 eV.", "The onsets share the error of HSE06's gap. In our tests on crystals other than halides to which it gave 4 to 6 eV, HSE06 missed 14 measured band gaps by 0.4 eV on average, nearly always too narrow, and 28 edges of absorption by as much, either way."]}, "run_times": {"this_property": ["HSE06 single point with band energies (16 atoms, 12 k-points, bands at 6 k-points): 14 s on 16 vCPUs (AMD EPYC).", "r²SCAN single point with independent-particle optics (16 atoms, 40 k-points, 20-point k-mesh for the optics, 130 bands, k·p interpolation between the k-points): 51 s on 4 vCPUs (AMD EPYC).", "r²SCAN single point with independent-particle optics (16 atoms, 40 k-points, 1 k-point for the optics, 39 empty bands): 17 s on 4 vCPUs (AMD EPYC).", "Together these used 8.3 vCPU-minutes."]}}